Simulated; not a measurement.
{"material": "amorphous SiO₂/largely crystalline HfO₂ with an oxide layer of 50% Ba and 50% Yb", "family": "dipole layers between amorphous silica and largely crystalline hafnia", "design": {"dopant": "Ba", "codopant": "Yb", "share": 50}, "added_cations_1e14_per_cm2": {"Ba": 3.63, "Yb": 3.63}, "method": "Learned potentials made this structure. NEP89 quenched the two films, and PET-MAD relaxed them, and then, with every mass set to 25 u, melted the middle of the stack at 5000 K, held it at 3200 K for 4.5 ps, cooled it to 1400 K in 9 ps and then to 100 K, and relaxed it. r²SCAN in VASP at 420 eV (PAW, Γ point, dipole correction) then relaxed it for up to 12 steps, towards 0.12 eV/Å. Atoms tagged 0 stayed where the potentials put them, and those tagged 2 moved as one body. A threshold shift is the vacuum step of a blank, which is the same stack with a layer of HfO₂, less this stack's. The learned potential is poor for open 4f shells, so it melted Lu in place of Yb, and only the DFT relaxation tells the two apart. There Yb is trivalent, with its 4f electrons held in the core, so their levels are left out of the gap. Our DFT code has no PAW file of Eu, Gd or Yb with 4f in the core, so VASP calculated these cells. The undoped ones are our DFT code's.", "check_against_measurements": "This method missed its check: for six elements, differences between mean shifts were 0.32 V off, where 0.25 was allowed and predicting no change gives 0.44. That supports a large change's direction, and not its size. The other quantities are unchecked. No measured shift was compared for Ba. No measured shift was compared for Yb.", "limits": "There is no silicon channel, gate metal or fixed charge, and the layer was put at the interface by hand. The potentials have no explicit long-range electrostatics. PET-MAD's energies favour large dipoles more than r²SCAN's do, so it probably exaggerates differences between layers. The slab's free faces can set its gap. The melt's height is fixed by an assumed volume for each oxide, which the added thickness mostly repeats.", "note": "This is one small glass. Its step scatters from glass to glass by 0.6 to 1.2 V, depending on the layer, so only the mean of many is a prediction. A state's shares are of its weight inside VASP's PAW spheres, and another division would give other shares.", "zero_of_the_shifts": "The blank only adds HfO₂ to HfO₂, which should shift nothing, yet its vacuum step lies 0.26 ± 0.05 V from that of the stack with no layer, for an unknown cause. So the zero of these shifts is unsure by about that much, and those from the blank were mostly more negative than the measured ones.", "threshold_shift_of_all_cells_V": {"mean": -0.922, "standard_error": 0.08, "cells": 127, "mean_from_the_stack_with_no_layer": -0.654}, "r2SCAN": {"vacuum_step_hafnia_less_silica_eV": 0.281, "slab_gap_eV": 3.69, "highest_filled_state_shares": {"O": 0.94, "Si": 0.0, "Hf": 0.06, "Yb": 0.0, "Ba": 0.0}, "lowest_empty_state_shares": {"O": 0.47, "Si": 0.22, "Hf": 0.01, "Yb": 0.27, "Ba": 0.03}, "threshold_shift_V": -2.177, "largest_force_left_eV_per_angstrom": 0.11, "dopants": {"Ba": {"effective_coordination_number": 4.99, "oxygen_bond_angstrom": 2.675, "share_of_its_oxygens_on_Si": 0.62, "share_of_its_oxygens_on_Hf": 0.48}, "Yb": {"effective_coordination_number": 4.97, "oxygen_bond_angstrom": 2.183, "share_of_its_oxygens_on_Si": 0.68, "share_of_its_oxygens_on_Hf": 0.47}}, "Si_O_Si_bridges": 39, "oxygens_on_one_Si": 18, "O_O_bonds": 0}, "structure_from_the_learned_potentials": {"cell_angstrom": [10.5, 10.5, 30.0], "elements": "O O O O Si Si O Si Si Si Si O O Si O O O O Si O O O Si O O O Si Si O Si Si Si Si O O O O Si O O O Si O Si O O O O Si O O O O O O Si Si O Si O O O O O Si O O O O Si O O Hf O O O O O O O O O O O O O O Hf O Hf O Hf O O Hf O O O O O Hf Hf O Hf O O O O O Hf O Hf Hf Hf O Hf O Hf O Hf O O O O O O Hf Hf Hf O Hf O O O Hf Hf Hf O O O O Hf Hf O Yb Yb O Ba O O Ba Yb O O O O O Ba Ba O Yb O", "tags": "111001101011111101001001001001000101011101111011100000110100111010100101112111121122211222112212121121212222222112221212121211122212112121121112111111111111111111", "positions_angstrom": [[1.089, 3.833, 11.198], [0.162, 5.571, 12.961], [0.934, 3.25, 13.907], [1.158, 9.436, 7.555], [10.282, 9.322, 8.361], [3.573, 5.378, 15.14], [3.67, 9.664, 13.64], [3.871, 9.848, 6.869], [1.21, 4.306, 12.763], [7.702, 5.45, 6.82], [3.446, 0.404, 9.634], [4.118, 6.848, 11.3], [0.922, 6.468, 10.615], [8.14, 7.875, 17.05], [7.724, 9.65, 13.12], [8.046, 1.779, 12.657], [6.388, 6.367, 6.621], [3.248, 1.663, 12.962], [8.786, 3.986, 9.213], [4.925, 8.612, 6.699], [10.202, 4.669, 9.263], [4.45, 1.598, 9.19], [5.206, 7.167, 7.382], [1.494, 10.318, 12.11], [5.641, 7.363, 8.947], [8.546, 9.056, 5.781], [3.273, 6.526, 12.639], [4.771, 2.083, 7.677], [7.656, 3.997, 6.086], [1.056, 4.962, 10.03], [1.164, 9.407, 5.943], [3.706, 4.853, 8.277], [9.131, 0.048, 6.184], [4.828, 5.031, 9.563], [3.899, 6.18, 7.341], [8.21, 3.139, 10.507], [9.299, 10.493, 7.813], [8.501, 1.569, 11.081], [1.912, 0.931, 9.791], [4.185, 6.427, 13.986], [9.624, 7.906, 7.9], [0.748, 0.304, 10.731], [1.935, 7.48, 12.748], [7.527, 0.637, 13.736], [6.06, 1.118, 14.17], [0.422, 7.996, 5.535], [3.919, 10.361, 11.085], [6.715, 6.821, 11.138], [5.386, 6.479, 10.29], [3.931, 3.467, 7.445], [6.352, 2.299, 7.545], [4.395, 0.877, 6.634], [0.125, 0.099, 5.477], [2.744, 9.601, 5.684], [10.127, 1.387, 11.07], [3.1, 0.144, 12.483], [9.46, 7.758, 6.265], [9.791, 7.97, 12.176], [7.792, 2.586, 6.891], [8.871, 6.288, 6.044], [2.033, 5.588, 15.418], [7.827, 0.218, 10.542], [7.226, 6.513, 17.1], [8.246, 1.367, 5.902], [3.456, 10.016, 15.242], [8.867, 2.793, 8.102], [2.741, 4.957, 12.612], [2.251, 5.004, 8.976], [7.91, 5.144, 8.426], [0.502, 6.938, 12.11], [3.472, 9.816, 8.457], [0.039, 9.526, 9.95], [1.926, 2.564, 19.029], [5.749, 2.445, 20.414], [1.501, 9.544, 24.52], [6.057, 7.796, 19.01], [3.51, 7.39, 18.708], [1.93, 0.103, 15.337], [8.484, 4.275, 18.82], [6.743, 6.045, 24.523], [5.746, 9.627, 20.654], [3.214, 2.583, 20.868], [1.815, 7.793, 22.703], [9.558, 9.548, 24.47], [9.555, 6.052, 24.477], [8.397, 0.803, 18.913], [0.546, 1.18, 18.623], [5.596, 0.796, 24.091], [4.346, 4.303, 22.51], [8.188, 6.049, 23.001], [8.444, 9.476, 20.854], [4.544, 7.834, 20.454], [4.345, 0.796, 22.505], [7.071, 4.298, 22.707], [7.159, 5.937, 19.215], [7.07, 0.797, 22.707], [3.224, 6.065, 20.912], [4.301, 6.056, 24.468], [0.662, 7.338, 18.65], [5.937, 0.571, 18.471], [5.599, 4.297, 24.094], [4.467, 0.754, 20.355], [7.069, 7.797, 22.709], [4.629, 4.245, 20.465], [1.818, 0.796, 22.703], [9.598, 0.797, 22.517], [9.557, 2.547, 24.472], [6.744, 9.547, 24.523], [1.816, 4.299, 22.697], [2.933, 9.545, 22.987], [4.302, 9.548, 24.46], [9.938, 0.838, 20.306], [6.381, 0.717, 16.309], [0.353, 0.795, 24.098], [9.597, 4.299, 22.518], [5.595, 7.796, 24.095], [6.564, 2.549, 16.947], [0.354, 4.296, 24.098], [4.042, 3.79, 14.87], [0.351, 7.794, 24.101], [0.415, 9.554, 20.347], [1.5, 6.042, 24.521], [0.529, 6.022, 20.789], [1.5, 2.549, 24.514], [5.738, 5.982, 20.67], [3.273, 9.492, 20.793], [7.242, 2.537, 19.054], [2.936, 6.047, 22.99], [8.185, 9.547, 22.999], [4.303, 2.548, 24.459], [9.877, 4.279, 20.398], [6.744, 2.547, 24.518], [5.938, 4.33, 18.763], [8.585, 8.001, 18.667], [8.188, 2.547, 22.997], [9.971, 7.818, 20.337], [2.935, 2.548, 22.985], [3.353, 4.341, 18.91], [0.511, 2.615, 20.658], [9.598, 7.794, 22.517], [0.744, 4.403, 18.756], [1.958, 5.986, 19.312], [7.178, 9.611, 19.273], [4.345, 7.795, 22.507], [5.039, 7.492, 17.14], [7.921, 8.659, 11.339], [8.231, 0.603, 15.211], [5.287, 3.095, 12.621], [7.049, 9.149, 16.924], [4.349, 0.741, 15.89], [10.308, 5.192, 16.323], [4.524, 3.563, 17.169], [8.449, 2.603, 20.801], [2.437, 2.877, 16.991], [4.495, 5.6, 16.475], [3.327, 1.101, 18.803], [3.744, 8.726, 16.119], [10.237, 9.462, 14.403], [1.873, 9.56, 18.137], [8.476, 6.103, 20.747], [2.417, 2.248, 15.017], [9.361, 7.777, 16.052]]}, "structure_after_r2SCAN": {"cell_angstrom": [10.5, 10.5, 30.0], "elements": "O O O O Si Si O Si Si Si Si O O Si O O O O Si O O O Si O O O Si Si O Si Si Si Si O O O O Si O O O Si O Si O O O O Si O O O O O O Si Si O Si O O O O O Si O O O O Si O O Hf O O O O O O O O O O O O O O Hf O Hf O Hf O O Hf O O O O O Hf Hf O Hf O O O O O Hf O Hf Hf Hf O Hf O Hf O Hf O O O O O O Hf Hf Hf O Hf O O O Hf Hf Hf O O O O Hf Hf O Yb Yb O Ba O O Ba Yb O O O O O Ba Ba O Yb O", "tags": "111001101011111101001001001001000101011101111011100000110100111010100101112111121122211222112212121121212222222112221212121211122212112121121112111111111111111111", "positions_angstrom": [[1.082, 3.894, 11.23], [0.185, 5.662, 12.968], [0.988, 3.365, 13.966], [1.158, 9.436, 7.555], [10.282, 9.322, 8.361], [3.649, 5.538, 15.136], [3.687, 9.755, 13.642], [3.871, 9.848, 6.869], [1.231, 4.392, 12.788], [7.702, 5.45, 6.82], [3.437, 0.412, 9.633], [4.114, 6.885, 11.248], [0.869, 6.506, 10.589], [8.244, 8.003, 17.052], [7.787, 9.741, 13.199], [8.1, 1.848, 12.687], [6.388, 6.367, 6.621], [3.251, 1.747, 12.953], [8.786, 3.986, 9.213], [4.925, 8.612, 6.699], [10.211, 4.65, 9.248], [4.45, 1.598, 9.19], [5.206, 7.167, 7.382], [1.484, 10.397, 12.112], [5.641, 7.363, 8.947], [8.546, 9.056, 5.781], [3.291, 6.599, 12.61], [4.771, 2.083, 7.677], [7.656, 3.997, 6.086], [1.047, 4.992, 10.031], [1.164, 9.407, 5.943], [3.706, 4.853, 8.277], [9.131, 0.048, 6.184], [4.836, 5.036, 9.549], [3.899, 6.18, 7.341], [8.19, 3.163, 10.504], [9.299, 10.493, 7.813], [8.498, 1.612, 11.107], [1.906, 0.953, 9.764], [4.252, 6.525, 13.922], [9.624, 7.906, 7.9], [0.743, 0.34, 10.718], [1.96, 7.563, 12.68], [7.569, 0.737, 13.8], [6.087, 1.206, 14.179], [0.422, 7.996, 5.535], [3.893, 10.381, 11.089], [6.722, 6.817, 11.14], [5.393, 6.483, 10.286], [3.931, 3.467, 7.445], [6.352, 2.299, 7.545], [4.395, 0.877, 6.634], [0.125, 0.099, 5.477], [2.744, 9.601, 5.684], [10.116, 1.429, 11.014], [3.092, 0.224, 12.489], [9.46, 7.758, 6.265], [9.798, 8.048, 12.179], [7.792, 2.586, 6.891], [8.871, 6.288, 6.044], [2.118, 5.817, 15.396], [7.805, 0.254, 10.596], [7.331, 6.641, 17.142], [8.246, 1.367, 5.902], [3.52, 10.135, 15.244], [8.867, 2.793, 8.102], [2.755, 5.037, 12.606], [2.251, 5.004, 8.976], [7.91, 5.144, 8.426], [0.51, 7.015, 12.094], [3.472, 9.816, 8.457], [0.051, 9.548, 9.944], [2.01, 2.74, 19.052], [5.857, 2.596, 20.329], [1.643, 9.732, 24.505], [6.189, 7.954, 19.048], [3.644, 7.549, 18.716], [1.986, 0.202, 15.359], [8.613, 4.461, 18.83], [6.886, 6.234, 24.507], [5.878, 9.799, 20.691], [3.342, 2.773, 20.865], [1.958, 7.981, 22.688], [9.701, 9.737, 24.455], [9.697, 6.241, 24.462], [8.422, 1.002, 18.918], [0.627, 1.355, 18.63], [5.738, 0.984, 24.076], [4.488, 4.491, 22.495], [8.33, 6.237, 22.986], [8.577, 9.674, 20.842], [4.676, 8.009, 20.462], [4.488, 0.984, 22.49], [7.214, 4.486, 22.692], [7.272, 6.115, 19.244], [7.212, 0.985, 22.691], [3.362, 6.243, 20.907], [4.444, 6.244, 24.453], [0.78, 7.518, 18.67], [5.912, 0.51, 18.41], [5.742, 4.485, 24.079], [4.582, 0.912, 20.338], [7.212, 7.986, 22.694], [4.742, 4.417, 20.462], [1.961, 0.984, 22.688], [9.74, 0.985, 22.501], [9.7, 2.735, 24.456], [6.887, 9.736, 24.508], [1.958, 4.488, 22.682], [3.076, 9.733, 22.972], [4.445, 9.736, 24.445], [10.017, 1.011, 20.297], [6.389, 0.8, 16.374], [0.495, 0.983, 24.082], [9.739, 4.488, 22.502], [5.738, 7.985, 24.08], [6.564, 2.627, 17.026], [0.496, 4.484, 24.083], [4.071, 3.932, 14.884], [0.493, 7.982, 24.086], [0.518, 9.744, 20.337], [1.642, 6.23, 24.506], [0.669, 6.212, 20.803], [1.643, 2.737, 24.499], [5.866, 6.143, 20.682], [3.402, 9.672, 20.755], [7.391, 2.788, 19.059], [3.078, 6.235, 22.974], [8.328, 9.736, 22.984], [4.445, 2.736, 24.444], [10.016, 4.471, 20.416], [6.886, 2.735, 24.503], [6.055, 4.525, 18.763], [8.699, 8.201, 18.656], [8.33, 2.735, 22.982], [10.096, 8.001, 20.337], [3.077, 2.737, 22.97], [3.457, 4.518, 18.918], [0.615, 2.788, 20.658], [9.74, 7.982, 22.502], [0.866, 4.591, 18.789], [2.08, 6.173, 19.331], [7.275, 9.76, 19.289], [4.487, 7.984, 22.492], [5.172, 7.638, 17.165], [7.901, 8.717, 11.432], [8.264, 0.758, 15.276], [5.313, 3.186, 12.683], [7.13, 9.237, 16.865], [4.367, 0.906, 15.872], [10.432, 5.273, 16.355], [4.589, 3.73, 17.2], [8.57, 2.807, 20.796], [2.478, 3.078, 17.003], [4.602, 5.763, 16.447], [3.433, 1.331, 18.796], [3.895, 8.862, 16.114], [10.292, 9.569, 14.45], [2.012, 9.735, 18.178], [8.621, 6.296, 20.733], [2.484, 2.353, 15.068], [9.465, 7.86, 16.054]]}, "run_times": ["melt and quench of 2 cells with the learned potential PET-MAD, 64 runs (162 atoms): 2,030 to 5,521 s each on 4 vCPUs (AMD EPYC, Intel Xeon).", "r²SCAN relaxation in VASP, 128 runs (162 atoms): 865 to 6,816 s each on 16 vCPUs (AMD EPYC, Intel Xeon).", "HSE06 single point in VASP, 4 runs (162 atoms): 1,138 to 2,024 s each on 16 vCPUs (AMD EPYC, Intel Xeon)."]}